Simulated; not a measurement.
{"formula": "Nb3IrPt2", "space_group": "P4/mmm", "property": "relaxed structure and formation energy", "method": {"name": "r²SCAN", "program": "dft", "known_error": "On alloys and other crystals with few anions or none in our tests, it missed measured formation enthalpies by 0.05 eV per atom and volumes by 1.5% on average. Its competing phases and elements may have used one too. Put on one zero, their energies agreed within 0.13 meV per atom in nine of ten, but about one magnetic run in fifty ended in another state."}, "notes": ["A learned potential took the relaxation's first steps, and DFT finished it. No distortion of lower symmetry was looked for, except any that an order of spins or orbitals brings, so the crystal may be unstable against one.", "The values with spin–orbit coupling rest on a further run, with no atom moved. All the others leave it out.", "The hull is built from a list of measured and predicted phases of these elements, in the same method. Most of those were relaxed by a learned potential and then loosely by DFT, which in a few left the potential's cell as it was.", "In our tests the cohesive energies of 22 transition metals missed by 0.4 eV per atom on average, and a compound carries its elements' errors in proportion.", "The states at the Fermi level are averaged over about 0.1 eV.", "A label such as Nb1 counts that element's sites, in the structure's order.", "The formation energy is relative to bcc Nb, fcc Ir and fcc Pt.", "Our list of phases has no other structure of this formula, so none was compared."], "structure": {"cell": {"a": 2.821, "c": 12.109}, "sites": [["Nb", "1a", 0, 0, 0], ["Nb", "2g", 0, 0, 0.34], ["Ir", "1d", 0.5, 0.5, 0.5], ["Pt", "2h", 0.5, 0.5, 0.1675]], "relaxed_in": "r²SCAN", "before_relaxation": {"source": "a calculated one from the Alexandria database", "space_group": "P4/mmm", "cell": {"a": 2.838, "c": 12.201}, "sites": [["Nb", "1a", 0, 0, 0], ["Nb", "2g", 0, 0, 0.3397], ["Ir", "1d", 0.5, 0.5, 0.5], ["Pt", "2h", 0.5, 0.5, 0.1669]]}}, "values": {"formation_energy_eV_per_atom": -0.682, "energy_above_hull_meV_per_atom": 0, "cohesive_energy_eV_per_atom": 6.98, "band_gap_eV": 0.0, "states_at_fermi_level_per_eV_per_atom": 0.61, "unenhanced_sommerfeld_coefficient_mJ_per_K2_per_mol_of_atoms": 1.44, "density_g_per_cm3": 14.84, "volume_Å3_per_atom": 16.06, "magnetic_order": "none", "formation_energy_with_spin_orbit_eV_per_atom": -0.678, "band_gap_with_spin_orbit_eV": 0.0, "states_at_fermi_level_with_spin_orbit_per_eV_per_atom": 0.61, "dimensions_of_bonding": 3, "is_polar": false, "nearest_neighbours_Å": {"Nb–Ir": 2.78, "Nb–Nb": 2.82, "Pt–Pt": 2.82}, "neighbours": {"Nb1": "4 Nb at 2.82 Å and 8 Pt at 2.84 Å [cuboctahedron]", "Nb2": "4 Ir at 2.78 Å, 4 Nb at 2.82 Å and 4 Pt at 2.89 Å [cuboctahedron]", "Ir": "8 Nb at 2.78 Å and 4 Ir at 2.82 Å [cuboctahedron]", "Pt": "4 Pt at 2.82 Å and 8 Nb (4 at 2.84 and 4 at 2.89 Å) [cuboctahedron]"}, "lowest_mixture_of_other_formulas": [{"formula": "NbPt", "space_group": "P4/mmm", "share_of_atoms": 0.667, "formation_energy_eV_per_atom": -0.71, "structure_is_by_analogy": true}, {"formula": "NbIr", "space_group": "Cmcm", "share_of_atoms": 0.333, "formation_energy_eV_per_atom": -0.59}], "energy_above_that_mixture_meV_per_atom": -12}, "notes_on_the_results": {"notes": ["No lower state came from starting with parallel or opposed spins."]}, "run_times": {"relaxation_and_ground_state": ["The learned potential PET-MAD, first guess at the structure, which DFT may not use (6 atoms): 16 s on 4 vCPUs (AMD EPYC).", "r²SCAN single point, 14 runs: from 5 s (6 atoms, 324 k-points, light settings) to 35 s (12 atoms, 200 k-points, spin-polarised, light settings) on 4 vCPUs (AMD EPYC), summing to 3.4 min.", "r²SCAN relaxation (6 atoms, 507 k-points, 5 steps): 19 s on 4 vCPUs (AMD EPYC).", "r²SCAN relaxation (6 atoms, 900 k-points, 4 steps): 9 s on 16 vCPUs (AMD EPYC).", "r²SCAN single point with band energies (6 atoms, 484 k-points, bands at 238 k-points): 13 s on 4 vCPUs (AMD EPYC).", "r²SCAN single point with density of states (6 atoms, 200 k-points, 1,600-point k-mesh for the density of states): 14 s on 4 vCPUs (AMD EPYC).", "r²SCAN+SOC single point with density of states (6 atoms, 200 k-points, 1,600-point k-mesh for the density of states): 19 s on 16 vCPUs (AMD EPYC).", "Together these used 25 vCPU-minutes."]}}